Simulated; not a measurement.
{"formula": "YCo3Ni2", "space_group": "P6/mmm", "property": "orbital make-up of the electronic states", "method": {"name": "r²SCAN, with Löwdin's projections of the states", "program": "our DFT code", "known_error": "In our tests on 61 crystals, our DFT code and VASP agreed within 0.05 eV on a centre and 1 point on a share nine times in ten, but another choice of orbitals often changes a share by 10 to 60% of itself, and typically moves a centre by 0.1 eV, or by 0.3 for an early metal's d and 0.7 for a metal's p."}, "notes": ["Our DFT code projects the states on free atoms' orbitals, made orthogonal by Löwdin's method, and our own script averages over energy, so counts and shares are approximate.", "A shell's centre is the mean energy of the middle 80% of its filled states, over all its element's atoms, and its marks are the means around their 10% and 90% points. Its count includes its share of the bonds, so a formally empty shell has one too.", "Energies are from the Fermi level, and states are counted down to −12 eV, or −17 for Y 4d. A shell may have gaps between its marks, so its centre is a mean and needn't be a level. Weight in a distant band can pull a mark far out, and the centre too.", "Densities of states are of both spins, and are converged to about 5%, except beside narrow peaks and in dips. Those at the Fermi level are averaged over about 0.1 eV, so beside a steep edge they take in its tail.", "The rest of the states lies in shells that aren't named, such as most elements' outer s, or in no orbital, as between the atoms. Most metals' empty p shells aren't projected on, so their neighbours' counts and shares take in part of that weight.", "The d shell of Y is wide enough to take in part of the neighbours' states, so its weight in the filled states and at the Fermi level can be too high.", "The remaining notes are on the crystal's structure and ground state.", "r²SCAN puts the magnetic metals Cr, Fe and Co too low in energy beside many of their compounds, so one that has been made can seem unstable, most of all where that element is among its competing phases.", "r²SCAN can give a metal moments that are too large, or that the real one lacks, and can choose the wrong order."], "structure": {"cell": {"a": 4.862, "c": 3.995}, "sites": [["Y", "1a", 0, 0, 0], ["Co", "3g", 0.5, 0, 0.5], ["Ni", "2c", "1/3", "2/3", 0]], "relaxed_in": "r²SCAN", "starting_structure": "a calculated one from the Materials Project"}, "values": {"filled_shells": {"Y 4d": {"electrons_per_atom": 2.3, "centre_eV": -2.86, "lower_mark_eV": -5.3, "upper_mark_eV": -0.6}, "Co 3d": {"electrons_per_atom": 7.7, "centre_eV": -2.82, "lower_mark_eV": -4.5, "upper_mark_eV": -0.9}, "Ni 3d": {"electrons_per_atom": 8.8, "centre_eV": -2.3, "lower_mark_eV": -3.9, "upper_mark_eV": -0.9}}, "states_at_the_fermi_level_per_eV_per_atom": 0.9, "mean_states_per_eV_per_atom_in_ranges_from_the_fermi_level": {"−1.5 to 0 eV": 1.02, "−0.3 to 0 eV": 0.7, "0 to 0.3 eV": 1.12, "0 to 1.5 eV": 0.95}, "shares_at_the_fermi_level_percent": {"Co 3d": 58, "Ni 3d": 23, "Y 4d": 8, "the rest": 11}, "states_at_the_fermi_level_per_eV_per_atom_of_its_element": {"Y 4d": 0.42, "Co 3d": 1.06, "Ni 3d": 0.62}}, "ground_state": {"method": "r²SCAN", "program": "our DFT code", "energy_above_hull_meV_per_atom": 49, "magnetic_order": "ferromagnetic"}, "notes_on_the_results": {"notes": ["Within 1.5 eV of the Fermi level the density of states, per eV and atom and averaged over about 0.1 eV, is highest (1.46) at the lower end of that range. Within 1.5 eV of the Fermi level it is lowest (0.55) at +1.30 eV."]}, "run_times": {"this_property": ["Our DFT code, r²SCAN single point with density of states (6 atoms, 9×9×9 k-mesh, 4,352-point k-mesh for the density of states, spin-polarised): 26 s on 16 vCPUs (AMD EPYC)."]}}